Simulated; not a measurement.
{"formula": "Ba2Mg2Bi2Sb", "space_group": "C2/m", "property": "electric field gradients and quadrupole couplings", "method": {"name": "r²SCAN+rVV10", "program": "dft", "known_error": "In our tests on 74 crystals, none a known magnet or with a U, 83 quadrupole couplings lay typically 10% from the measured ones, but small ones can be far off, and in four salts with nearly degenerate d orbitals Fe's Mössbauer splittings were mostly 1.6 to 3 times too large."}, "notes": ["The gradients are for atoms at rest. Vzz is the tensor's principal value of largest size. A coupling is the size of eQVzz/h, for the isotope's tabulated quadrupole moment Q (Stone, IAEA, INDC(NDS)-0833, 2021, and for Bi arXiv:2503.19488). The gradients are calculated with harder PAW data than usual, which can change the gradients at elements other than Bi by about a tenth.", "Spin–orbit coupling is left out, which can move the gradients at and beside Bi and Sb. In our tests it moved some heavy elements' by next to nothing, and Bi's in Bi₂Se₃ by over half.", "The gradients are those of the magnetic state, whose order, uneven filling of the orbitals or slight distortion can give a site a gradient or an asymmetry that the structure's symmetry forbids. Where it makes a site's atoms differ, the largest is given. An NQR line leaves out the hyperfine field of that order, which would split it.", "The remaining notes are on the crystal's structure and ground state.", "Without spin–orbit coupling, the gap in r²SCAN+rVV10 of a compound of Pb, Bi or Po can be far wider than the real one, as it is in PbTe and Bi₂Te₃.", "r²SCAN+rVV10 can choose the wrong magnetic order, or give one to a crystal that really has none."], "values": {"sites": {"Ba": {"Vzz_1e21_V_per_m2": 11.1, "asymmetry": 0.17, "isotope": "137Ba", "quadrupole_coupling_size_MHz": 63.3, "highest_NQR_line_MHz": 31.8}, "Mg": {"Vzz_1e21_V_per_m2": -0.49, "asymmetry": 0.73, "isotope": "25Mg", "quadrupole_coupling_size_MHz": 2.37, "highest_NQR_line_MHz": 0.655}, "Bi": {"Vzz_1e21_V_per_m2": 43.4, "asymmetry": 0.04, "Vzz_axis": "at 61° to its shortest bond (to Mg)", "isotope": "209Bi", "quadrupole_coupling_size_MHz": 443, "highest_NQR_line_MHz": 73.8}, "Sb": {"Vzz_1e21_V_per_m2": 13.8, "asymmetry": 0.07, "isotope": "121Sb", "quadrupole_coupling_size_MHz": 181, "highest_NQR_line_MHz": 54.2}}}, "structure": {"cell": {"a": 14.393, "b": 4.897, "c": 8.863, "beta": 127.56}, "sites": [["Ba", "4i", 0.4393, 0, 0.1956], ["Mg", "4i", 0.2137, 0, 0.3486], ["Bi", "4i", 0.1639, 0, 0.6327], ["Sb", "2a", 0, 0, 0]], "relaxed_in": "r²SCAN+rVV10", "starting_structure": "a calculated one from the Alexandria database"}, "ground_state": {"method": "r²SCAN+rVV10", "program": "dft", "energy_above_hull_meV_per_atom": 107, "magnetic_order": "antiferromagnetic"}, "notes_on_the_results": {"notes": ["By Löwdin's projections, Bi's p orbital along the axis of Vzz holds 1.25 electrons, and the two across it 1.48 each on average. These counts move charge from anions to cations, so they compare only between sites with like neighbours, and to about 0.03 electron. In our tests such counts followed large changes of a gradient, but not always those of about 10%."]}, "run_times": {"this_property": ["r²SCAN+rVV10 single point with electric field gradients (14 atoms, 180 k-points, spin-polarised, 800 eV cutoff): 5.8 min on 16 vCPUs (Intel Xeon).", "r²SCAN+rVV10 single point (14 atoms, 180 k-points, spin-polarised): 96 s on 16 vCPUs (Intel Xeon).", "Together these used 2.0 vCPU-hours."]}}